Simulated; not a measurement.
{"step": "AlHCl* → AlH* + Cl*", "face": "Cu(111)", "about": "Part of a network of reactions for the thermal atomic layer deposition of Cu on itself. The slab was cut from the crystal at rev-vdW-DF2's lattice (a = 3.608 Å), and is 6.2 Å thick, with its lowest 50% of atoms held. In rev-vdW-DF2's tests of this slab with Cl, CO and an adatom, a finer k-mesh than the energies' moved an energy of adsorption by up to 0.02 eV (1.4%), a wider cell (where the site was the same) by 0.03 eV (2.2%), and more held layers by 0.04 eV (3.0%), where the percentages are of those energies' mean size.", "method": "Plane-wave PAW DFT in our DFT code. rev-vdW-DF2 made the structures and vibrations, from starts that learned potentials proposed, and r²SCAN+rVV10, optB88-vdW and RPBE are single points on those structures. optB88-vdW is close kin to rev-vdW-DF2, so their agreement shows little, and RPBE has no dispersion, so it binds large fragments too weakly. A star marks what is adsorbed. Each fragment is alone in its cell on a clean face, where a film that grows is crowded and rough. Energies are electronic, with no zero-point energy unless they say so. The slab is Cu64, with its lowest 32 atoms held, in a cell of 0.90 nm² by 22.5 Å, with a dipole correction. Its k-mesh is 2×2 shifted for structures and 4×4 shifted for energies, which are extrapolated from a Gaussian smearing of 0.2 eV. Each energy had a search for lower electronic states. rev-vdW-DF2's also tested for a magnet, and the other methods have spin only where it found one. Wavenumbers are with the slab held still, so by the reduced mass the stretch of a bond to one of its atoms is too low, by up to about half where that atom is much the lighter. Reactants and products are each at their lowest found, and apart, from runs that aren't among those timed here. Atoms count as bonded within 1.22 times the sum of their covalent radii plus 0.1 Å, and hollows of different stacking aren't told apart.", "search": "The learned potential PET-MAD began 18 scans and 40 guesses with the bonds half made, and refined the lowest, which it also tried at 24 other places. Another learned potential climbed from 32 copies of the lowest tops. DFT tried 4 of the lowest paths, and a lower one may exist. Moves between sites and conformers are taken to be faster than the step. One calculator jumped between all these structures, which is the likely cause of any warning on its trajectory's energy.", "known_errors": ["Against 15 barriers of small molecules on Ru, Rh, Ir and NiAl, derived from measurements (three are those of functionals that match molecular beams, one of them RPBE), the mean absolute error was 0.41 eV (46% of the mean size) in rev-vdW-DF2, 0.50 (55%) in r²SCAN+rVV10, 0.35 (39%) in optB88-vdW and 0.16 (18%) in RPBE. On average rev-vdW-DF2 put the 7 from the gas 0.56 eV (77%) too low, the 5 splittings on the surface 0.29 eV (31%) too low and the 3 recombinations 0.28 eV (22%) too high. In rev-vdW-DF2, 29 differences between them of over 0.2 eV (0.87 on average) were 58% off, and 86% had the right sign. So rev-vdW-DF2 missed our pass mark (0.2 eV and 25%, with differences under 50% off and 85% right in sign). RPBE met it. Trends between faces are barely tested. No measured case had a halogen, a precursor or a large ligand, or was on Mo or a silicide.", "In all 26 whole reactions that were checked against tabulated enthalpies (of metal halides, carbonyls and RuO₄), all four methods put the way from the gaseous precursor to the film too far uphill, by a mean 1.6 to 1.9 eV a molecule (47% to 57% of the mean size). Their spread doesn't show this error, and how it's shared among the steps is unknown.", "A random 162 steps were searched again on PET-MAD alone, about three times as hard and from another seed. In rev-vdW-DF2 its top was over 0.1 eV lower (about 14% of a typical barrier) in 24, and that much higher in 11. Only 10 of the lower ones were converged saddles that lead to the products, and those were at most 0.5 eV lower.", "As a test of the program alone, VASP made r²SCAN+rVV10 single points on the same structures for 1099 steps of smaller fragments without spin. Its barriers differed from our DFT code's by a mean 0.004 eV (0.6% of their mean size), and by at most 0.03."], "outcome": "The top is a saddle that was converged on DFT's forces, with a negative curvature along its mode. DFT relaxations from its two sides gave the structures before and after it. Those could stop at 0.05 eV/Å, so either may be a shelf and no true minimum.", "top_above_the_reactants_eV": {"rev-vdW-DF2": 0.47, "r²SCAN+rVV10": 0.48, "optB88-vdW": 0.46, "RPBE": 0.72, "range": "0.26 eV, 49% of their mean size (0.02 eV without RPBE)"}, "reaction_energy_eV": {"rev-vdW-DF2": 0.39, "r²SCAN+rVV10": 0.34, "optB88-vdW": 0.39, "RPBE": 0.64, "range": "0.30 eV, 68% of their mean size (0.05 eV without RPBE)", "signs": "agree"}, "rates": {"about": "By transition-state theory, at kT/h over the highest in free energy of the top and the two sides, with no tunnelling, diffusion or count of equivalent paths. Where two fragments meet, a constant is per site, and is to be multiplied by both coverages. The adsorbate's atoms vibrate harmonically on a rigid slab, with imaginary modes and those under 50 cm⁻¹ raised to that, which understates the entropy of what is loosely bound.", "°C": [200, 300, 400], "forward": {"rev-vdW-DF2_zero_point_change_to_the_top_eV": -0.02, "rev-vdW-DF2_prefactor_over_the_top_at_300_°C_per_s": "3.2e+12", "log10_rate_constant_per_s": {"rev-vdW-DF2": [7.7, 8.6, 9.2], "r²SCAN+rVV10": [7.5, 8.4, 9.1], "optB88-vdW": [7.8, 8.6, 9.2], "RPBE": [5.0, 6.3, 7.3], "range": [2.8, 2.3, 1.9], "range_without_RPBE": [0.3, 0.2, 0.1]}}, "backward": {"rev-vdW-DF2_zero_point_change_to_the_top_eV": -0.01, "rev-vdW-DF2_prefactor_over_the_top_at_300_°C_per_s": "4.9e+12", "log10_rate_constant_per_s": {"rev-vdW-DF2": [11.9, 12.0, 12.1], "r²SCAN+rVV10": [11.2, 11.5, 11.7], "optB88-vdW": [12.0, 12.1, 12.2], "RPBE": [11.9, 12.0, 12.1], "range": [0.8, 0.6, 0.5], "range_without_RPBE": [0.8, 0.6, 0.5]}}}, "in_rev-vdW-DF2": {"apart": {"AlHCl*": "Al to 3 Cu; H to 1 Cu", "AlH*": "Al to 3 Cu", "Cl*": "Cl to 3 Cu"}, "along_the_path": {"before": {"eV_against_the_top_on_the_structures_mesh": -0.3, "parting_Al1–Cl2_Å": 2.24, "bonded": "Al to 3 Cu; Cl to 1 Cu"}, "top": {"eV_against_the_top_on_the_structures_mesh": 0.0, "parting_Al1–Cl2_Å": 3.11, "bonded": "Al to 4 Cu; Cl to 3 Cu"}, "after": {"eV_against_the_top_on_the_structures_mesh": -0.07, "parting_Al1–Cl2_Å": 4.06, "bonded": "Al to 3 Cu; Cl to 3 Cu"}}, "at_the_top": {"bonds_to_the_slab_Å": {"Al1–Cu(s)": [2.37, 2.37, 2.72, 2.93], "Cl2–Cu(s)": [2.44, 2.46, 2.47]}, "own_bonds_Å": {"Al1–H3": 1.59}, "bader_charge_e": 0.4, "bader_charges_e": {"Al1": 1.62, "Cl2": -0.55, "H3": -0.67}, "work_function_eV": {"clean": 5.02, "with_it": 5.05}, "d_band_centre_of_the_bonded_atoms_when_clean_eV": -2.44, "largest_move_of_a_slab_atom_Å": 0.12, "wavenumbers_cm-1": "62i 65 71 140 187 284 366 416 1874", "structure_Å": "Al1 0.00 0.00 1.90; Cl2 1.83 -2.51 2.00; H3 -0.01 -0.03 3.49; Cu(s) -0.80 -1.04 -0.08; Cu(s) -1.97 1.17 0.08; Cu(s) 1.79 -0.95 0.09; Cu(s) 0.56 1.25 -0.03; Cu(s) 0.51 -3.25 0.06; Cu(s) 3.11 -3.23 0.05"}}, "run_times": ["a search for a fragment's poses with the learned potential PET-MAD (67 atoms): 190 s on 16 vCPUs (AMD EPYC).", "a search for a step's saddles with the learned potential PET-MAD (67 atoms): 225 s on 16 vCPUs (AMD EPYC).", "rev-vdW-DF2 search for a saddle and its ends in our DFT code, with the learned potential PET-MAD choosing the steps, 2 runs (67 atoms): 460 to 758 s each on 16 vCPUs (Intel Xeon).", "rev-vdW-DF2 relaxation of a slab in our DFT code (64 atoms): 33 s on 16 vCPUs (AMD EPYC).", "rev-vdW-DF2 single point on a slab in our DFT code, with a search for lower electronic states, 3 runs (64 to 67 atoms): 61 to 484 s each on 16 vCPUs (AMD EPYC, Intel Xeon).", "r²SCAN+rVV10 single point on a slab in our DFT code, with a search for lower electronic states, 2 runs (64 to 67 atoms): 156 to 468 s each on 16 vCPUs (AMD EPYC, Intel Xeon).", "optB88-vdW single point on a slab in our DFT code, with a search for lower electronic states, 2 runs (64 to 67 atoms): 51 to 58 s each on 16 vCPUs (AMD EPYC).", "RPBE single point on a slab in our DFT code, with a search for lower electronic states, 2 runs (64 to 67 atoms): 42 to 83 s each on 16 vCPUs (AMD EPYC, Intel Xeon).", "searches for saddles and their ends with a learned potential, and not DFT (67 atoms): 16 s on one shared H100.", "rev-vdW-DF2 force constants of an adsorbate by finite differences in our DFT code (67 atoms): 296 s on 16 vCPUs (Intel Xeon)."]}